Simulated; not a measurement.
{"formula": "Ni3Mn(PO4)4", "space_group": "Pm", "property": "magnetic ground state among collinear orders", "method": {"name": "r²SCAN+U (U = 2.4 eV on Ni and 1.7 eV on Mn)", "program": "dft", "known_error": "On oxides and halides with a U in our tests, it told rightly whether a magnet has a net moment or is an antiferromagnet in 158 of 184, missed measured ordered moments by 0.3 μB on average, and gave an order to 10 of 11 that really have none. Its competing phases and elements may have used one too. Put on one zero, their energies agreed within 0.13 meV per atom in nine of ten, but about one magnetic run in fifty ended in another state."}, "notes": ["The moments are spins alone, and a site's is that within a sphere whose radius is about 0.4 of its atom's shortest bond.", "A label such as Ni1 counts that element's sites, in the structure's order.", "The polarisation is averaged over about 0.1 eV."], "caution": "Some of these results are doubtful; see the notes after them.", "structure": {"cell": {"a": 4.68, "b": 5.637, "c": 9.623, "beta": 89.89}, "sites": [["Ni", "1a", 0, 0, 0], ["Ni", "1a", 0.3789, 0, 0.5065], ["Ni", "1b", 0.5024, 0.5, 0.0453], ["Mn", "1b", 0.8867, 0.5, 0.5491], ["P", "1a", 0.5508, 0, 0.1817], ["P", "1a", 0.8391, 0, 0.6909], ["P", "1b", 0.0516, 0.5, 0.8646], ["P", "1b", 0.3191, 0.5, 0.3659], ["O", "1a", 0.1572, 0, 0.6743], ["O", "1a", 0.2279, 0, 0.1612], ["O", "1a", 0.6026, 0, 0.3364], ["O", "1a", 0.7539, 0, 0.8431], ["O", "1b", 0.1155, 0.5, 0.7069], ["O", "1b", 0.2688, 0.5, 0.2119], ["O", "1b", 0.6375, 0.5, 0.3968], ["O", "1b", 0.7302, 0.5, 0.881], ["O", "2c", 0.1546, 0.294, 0.4431], ["O", "2c", 0.2055, 0.2886, 0.9367], ["O", "2c", 0.6902, 0.215, 0.6127], ["O", "2c", 0.7069, 0.2107, 0.1079]], "relaxed_in": "r²SCAN+U (U = 2.4 eV on Ni and 1.7 eV on Mn)", "starting_structure": "a calculated one from the Alexandria database"}, "values": {"magnetic_order": "ferromagnetic", "kind_of_order_is_decided_in_this_method": true, "net_moment_μB_per_formula_unit": 7.0, "magnetisation_T": 0.32, "site_moments_μB": {"Ni1": 1.28, "Ni2": 1.61, "Ni3": 1.4, "Mn": 2.75, "O2": -0.11, "O3": -0.08, "O4": -0.06, "O6": -0.05, "O8": -0.07, "O9": -0.03, "O12": -0.05}, "spin_polarisation_at_fermi_level_percent": 100, "whole_band_gap_of_the_insulating_spin_eV": 2.75, "list_of_orders": [{"order": "parallel spins", "energy_meV_per_magnetic_atom": 0}, {"order": "spins opposed in none of the Mn–Ni2 pairs at 3.66 Å, none of the Ni1–Ni3 pairs at 3.70 Å, all of the Ni1–Ni2 pairs at 5.07 Å and none of the Mn–Ni3 pairs at 5.17 Å", "energy_meV_per_magnetic_atom": 7.1}, {"order": "spins opposed in none of the Mn–Ni2 pairs at 3.66 Å, none of the Ni1–Ni3 pairs at 3.70 Å, none of the Ni1–Ni2 pairs at 5.07 Å and all of the Mn–Ni3 pairs at 5.17 Å", "energy_meV_per_magnetic_atom": 10.2}, {"order": "spins opposed in all of the Mn–Ni2 pairs at 3.66 Å, none of the Ni1–Ni3 pairs at 3.70 Å, all of the Ni1–Ni2 pairs at 5.07 Å and all of the Mn–Ni3 pairs at 5.17 Å", "energy_meV_per_magnetic_atom": 18.4}, {"order": "Mn opposed to Ni (spins opposed in all of the Mn–Ni2 pairs at 3.66 Å, none of the Ni1–Ni3 pairs at 3.70 Å, none of the Ni1–Ni2 pairs at 5.07 Å and all of the Mn–Ni3 pairs at 5.17 Å)", "energy_meV_per_magnetic_atom": 19.4}]}, "ground_state": {"method": "r²SCAN+U", "program": "dft", "energy_above_hull_meV_per_atom": 101}, "notes_on_the_results": {"notes": ["By their coarse meshes of k-points, the list's energies can be several meV off.", "This is the lowest state found from 36 collinear starts. The list's distances and energies, per Ni or Mn atom, are from rougher runs with fewer k-points, on the structure relaxed from parallel spins. With the two compared states relaxed and with the full k-points, the best other state lies 6.8 meV per Ni or Mn atom higher. The list leaves out further states, from +17.9 up.", "The electrons with a U may settle in several states, and this is the lowest that a search found in this cell.", "It is a half-metal, with its gap in the minority spin.", "The crystal comes out as a metal with its U, which suits insulators: a U favours moments, and an order of charges or orbitals that would open a gap can be missed."]}}